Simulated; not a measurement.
{"formula": "YNi4Pd8", "space_group": "I4/mmm", "property": "electric field gradients and quadrupole couplings", "method": {"name": "r²SCAN", "program": "our DFT code", "known_error": "In our tests on 74 crystals, none a known magnet or with a U, 83 quadrupole couplings lay typically 10% from the measured ones, but small ones can be far off, and in four salts with nearly degenerate d orbitals Fe's Mössbauer splittings were mostly 1.6 to 3 times too large."}, "notes": ["The gradients are for atoms at rest. Vzz is the tensor's principal value of largest size. A coupling is the size of eQVzz/h, for the isotope's tabulated quadrupole moment Q (Stone, IAEA, INDC(NDS)-0833, 2021). A site's number counts its element's sites in the structure's order.", "The gradient at Ni is less sure than the known error says. In our repeats of gradients over 0.3 × 10²¹ V/m² that passed our other checks, our DFT code's and VASP's sizes differed by over a quarter at 17 of 48 sites of Ni and 12 of 44 of Ir, against 4% of all others.", "The gradients are those of the magnetic state, whose order, uneven filling of the orbitals or slight distortion can give a site a gradient or an asymmetry that the structure's symmetry forbids. Where it makes a site's atoms differ, the largest is given. An NQR line leaves out the hyperfine field of that order, which would split it.", "The remaining notes are on the crystal's structure and ground state.", "r²SCAN can give a metal moments that are too large, or that the real one lacks, and can choose the wrong order."], "caution": "Some of these results are doubtful; see the notes after them.", "structure": {"cell": {"a": 8.753, "c": 4.975}, "sites": [["Y", "2a", 0, 0, 0], ["Ni", "8f", 0.25, 0.25, 0.25], ["Pd", "8i", 0.3452, 0, 0], ["Pd", "8j", 0.2815, 0.5, 0]], "relaxed_in": "r²SCAN", "starting_structure": "a calculated one from the Alexandria database"}, "values": {"sites": {"Y": {"Vzz_1e21_V_per_m2": -0.13, "asymmetry": 0.0}, "Ni": {"Vzz_1e21_V_per_m2": -4.02, "asymmetry": 0.49, "Vzz_axis": "at 66° to its shortest bond (to Ni)", "isotope": "61Ni", "quadrupole_coupling_size_MHz": 15.8, "highest_NQR_line_MHz": 8.19}, "Pd1": {"Vzz_1e21_V_per_m2": -2.48, "asymmetry": 0.19, "isotope": "105Pd", "quadrupole_coupling_size_MHz": 39.6, "highest_NQR_line_MHz": 11.8}, "Pd2": {"Vzz_1e21_V_per_m2": -0.09, "asymmetry": 0.63, "isotope": "105Pd", "quadrupole_coupling_size_MHz": 1.42, "highest_NQR_line_MHz": 0.399}}}, "ground_state": {"method": "r²SCAN", "program": "our DFT code", "energy_above_hull_meV_per_atom": 29, "magnetic_order": "ferromagnetic"}, "notes_on_the_results": {"notes": ["By Löwdin's projections, Ni's d orbitals hold 8.71 electrons, and dxy + dx²−y² − (dxz + dyz)/2 − dz² is −0.11, with z along the axis of Vzz. These counts move charge from anions to cations, so they compare only between sites with like neighbours, and to about 0.03 electron. A positive imbalance makes Vzz more positive, but uneven p orbitals, which aren't counted, often outweigh it.", "The gradient at Pd1 and Pd2 is what is left of large parts that cancel. In our repeats of gradients over 0.3 × 10²¹ V/m² that passed our other checks, our DFT code's and VASP's sizes differed by over a quarter at 3 of 36 sites of Pd and 12 of 55 of Pt.", "At Y, Pd1 and Pd2, a coarser mesh of k-points may change the gradient by up to a quarter, or by 0.04 × 10²¹ V/m² where it is small."]}, "run_times": {"this_property": ["Our DFT code, r²SCAN single point with electric field gradients, 2 runs (13 atoms, spin-polarised): 51 s (500 k-points) and 84 s (1,215 k-points) on 16 vCPUs (AMD EPYC).", "Our DFT code, r²SCAN single point (13 atoms, 500 k-points, spin-polarised): 51 s on 16 vCPUs (AMD EPYC).", "Together these used 50 vCPU-minutes."]}}